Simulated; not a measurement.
{"formula": "Ba3P2S8", "space_group": "P2_1/c", "property": "band gap under pressure", "method": {"name": "r²SCAN+rVV10, from cells of slightly less and more volume with the shape and atoms relaxed, at 0 K", "program": "dft", "known_error": "In our tests of r²SCAN on nine mostly stiff crystals without moments, the gap's dE/d ln V was on average 1.0 eV from the measured one and its dE/dP 7 meV per GPa, though a soft crystal's error per GPa can be many times that."}, "notes": ["The remaining notes are on the crystal's structure and ground state.", "The gap in r²SCAN+rVV10 is typically 20 to 30% too narrow, by our tests."], "structure": {"cell": {"a": 17.304, "b": 6.592, "c": 11.683, "beta": 90.25}, "sites": [["Ba", "4e", 0.0731, 0.009, 0.341], ["Ba", "4e", 0.2517, 0.0487, 0.0226], ["Ba", "4e", 0.427, 0.5121, 0.1698], ["P", "4e", 0.1398, 0.5357, 0.1613], ["P", "4e", 0.3607, 0.0181, 0.3291], ["S", "4e", 0.0791, 0.7261, 0.5939], ["S", "4e", 0.0918, 0.2263, 0.5969], ["S", "4e", 0.1188, 0.5341, 0.333], ["S", "4e", 0.2502, 0.5628, 0.1058], ["S", "4e", 0.2499, 0.1077, 0.3021], ["S", "4e", 0.3822, 0.7467, 0.4059], ["S", "4e", 0.4147, 0.0099, 0.1729], ["S", "4e", 0.415, 0.2365, 0.4246]], "relaxed_in": "r²SCAN+rVV10", "starting_structure": "a calculated one from the Materials Project"}, "values": {"gap_slope_with_pressure_meV_per_GPa": -91.6, "gap_slope_with_log_volume_eV": 3.33, "least_direct_gap_slope_with_log_volume_eV": 3.33, "hydrostatic_bulk_modulus_GPa": 36.3}, "ground_state": {"method": "r²SCAN+rVV10", "program": "dft", "energy_above_hull_meV_per_atom": 0, "band_gap_eV": 2.52, "magnetic_order": "none"}, "notes_on_the_results": {"notes": ["With 2% less and more volume (steps of 0.02 in ln V), and the shape and atoms relaxed, the pressure changes by +0.76 and −0.70 GPa, which is a bulk modulus of 36.3 GPa. Each 1% of volume changes a by 0.33%, b by 0.30% and c by 0.37%, and the angles too.", "The r²SCAN+rVV10 gap changes by −72 meV when squeezed and by +61 meV when stretched, so dE/d ln V is 3.33 eV and dE/dP is −91.6 meV per GPa.", "The gap stays direct, so the least direct gap has nearly the same slope."]}, "run_times": {"this_property": ["r²SCAN+rVV10 relaxation in a fixed cell, 9 runs (52 atoms, 36 k-points): from 19 s (1 step) to 2.3 min (5 steps) on 16 vCPUs, summing to 15 min.", "r²SCAN+rVV10 single point with band energies, 3 runs (52 atoms, 8 k-points, bands at 32 k-points): 41 to 54 s each on 16 vCPUs (Intel Xeon), summing to 2.3 min.", "Together these used 4.5 vCPU-hours."]}}